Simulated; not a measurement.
{"formula": "AgAlP2S6", "space_group": "Fdd2", "property": "lattice thermal conductivity", "of": {"temperature_K": 600}, "method": {"name": "the phonons' Boltzmann equation with three-phonon, four-phonon and isotope scattering, and wave-like tunnelling between branches, on forces from r²SCAN", "program": "The DFT code, phono3py 4.13 and FourPhonon 1.3, with our own scripts for the force constants", "known_error": "In our tests near 300 K, some in PBEsol, crystals that were too anharmonic for this method or had imaginary modes came out at 0.3 to 4 times the measured value."}, "notes": ["The crystal is taken as perfectly ordered, and any mixing of its elements on one kind of site, as in a solid solution, would usually lower the conductivity, and greatly if their masses differ widely.", "An element's sites are numbered in the order in which the structure lists them.", "Wavevectors q are in the reciprocal axes of the conventional cell.", "The remaining notes are on the crystal's structure and ground state.", "r²SCAN puts Cu's and Ag's filled d levels too high, so such a compound's gap is typically 0.6 to 1.1 eV too narrow, and can close."], "caution": "Some of these results are doubtful; see the notes after them.", "values": {"conductivity_W_per_m_K": null}, "structure": {"cell": {"a": 7.941, "b": 10.835, "c": 20.786}, "sites": [["Ag", "8a", 0, 0, 0], ["Al", "8a", 0, 0, 0.3304], ["P", "16b", 0.1132, 0.4408, 0.671], ["S", "16b", 0.0054, 0.2762, 0.8421], ["S", "16b", 0.0205, 0.2442, 0.5043], ["S", "16b", 0.0297, 0.265, 0.6643]], "relaxed_in": "r²SCAN", "starting_structure": "a guess, made by putting other elements into another crystal's structure, and relaxing or resizing it with learned potentials"}, "ground_state": {"method": "r²SCAN", "program": "dft", "energy_above_hull_meV_per_atom": 0, "magnetic_order": "none"}, "notes_on_the_results": {"notes": ["The conductivity isn't settled, since at 600 K the calculated widths of its phonons are on average 22.6% of their frequencies, counting none as over 100%, and we trust this perturbation theory only up to 8%. Without four-phonon scattering, whose calculated rates are unsure once they are so high, the mean width would be 11.9%. The fitted force constants give no imaginary phonon.", "The solution itself came to 0.43 W/(m K), as a mean over directions. That and the figures below may be far off, and count as no values. In our tests, crystals that were too anharmonic mostly came out at 0.4 to 0.9 times their measured conductivities, but CuI at 4 times. The force constants were fitted to the forces in 70 randomly displaced supercells, with Born charges found by perturbation theory with r²SCAN.", "By direction, the solution came to 0.31 W/(m K) along a, 0.42 along b and 0.57 along c.", "The heat capacity is 1.77 MJ/(m³ K). In displacements as large as classical thermal motion's, the cubic forces are 22% of the harmonic ones. The strongest bonds set that figure, which says little of a loosely held atom. Over all the modes, most of which carry little heat, the phonons' widths are on average 22.6% of their frequencies, and would be 11.9% without four-phonon scattering. Four-phonon collisions make 34% of the scattering of those that carry the heat.", "Half of the heat is carried by phonons below 123 cm⁻¹, and nine tenths below 305, in a spectrum that reaches 613 and whose widest gap runs from 453 to 541. Half is carried by free paths of over 0.27 nm, in modes that hold 7.6% of the heat capacity. Half is carried by phonons that are faster than 1.2 km/s, and half by those that live longer than 0.28 ps. These medians follow whichever modes still carry the heat, so more scattering can raise them.", "By frequency, in steps of 100 cm⁻¹ from zero, the shares of the heat are 42, 25, 23, 5, 0 and 5%, with 1% above 600. By branch, counted from the lowest at each wavevector, the first 6 carry 9, 3, 8, 1, 2 and 1%, and the other 54 together 77%.", "These are the 8 modes with the largest shares of the heat on this mesh of 300 wavevectors, each with its number of equivalent wavevectors, its frequency, speed and lifetime, and their joint share: branch 3 at q = (0, 0, 1/3), ×2, 29 cm⁻¹, 4.5 km/s, 1.9 ps, 4.8%; branch 1 at q = (1/5, 0, 1/3), ×4, 21 cm⁻¹, 1.6 km/s, 2.1 ps, 1.8%; branch 1 at q = (0, 1/5, 0), ×2, 15 cm⁻¹, 2.1 km/s, 2.1 ps, 1.4%; branch 1 at q = (1/5, 1/5, 1/3), ×8, 17 cm⁻¹, 1.4 km/s, 1.0 ps, 1.1%; branch 3 at q = (1/5, 0, 0), ×2, 23 cm⁻¹, 2.2 km/s, 0.97 ps, 1.1%; branch 1 at q = (0, 1/5, 1/3), ×4, 18 cm⁻¹, 1.7 km/s, 1.2 ps, 0.9%; branch 1 at q = (1/5, 1/5, 0), ×4, 14 cm⁻¹, 1.3 km/s, 1.6 ps, 0.9%; branch 1 at q = (0, 0, 1/3), ×2, 9 cm⁻¹, 1.5 km/s, 3.1 ps, 0.9%. The modes nearest Γ also stand for the longer waves that the mesh misses, so their shares, and those of the lowest frequencies, depend on the mesh. The four-phonon rates are sampled at random, so the lifetime and share of a mode that is scattered mostly that way can be far off.", "It would be 11% higher without four-phonon scattering, the same with one isotope of each element, and 1% higher by relaxation times. Tunnelling between modes gives 86% of it, or 0.37 W/(m K), which is left out of the shares of the heat above. In grains of 100 nm, whose walls scatter every phonon, it is 0.43 W/(m K), or 100% as much. That includes 0.37 W/(m K) of tunnelling, which was calculated again with the walls' scattering added to the modes' widths. Of the heat in those grains, tunnelling aside, half is carried below 123 cm⁻¹ and nine tenths below 305, and the lowest three branches carry 19%. With tunnelling, the conductivity within such a grain is 0.31 W/(m K) along a, 0.42 along b and 0.57 along c. Tunnelling isn't calculated again for the mean values without four-phonon scattering and with one isotope of each element, but is held at 0.37 W/(m K).", "By the fitted force constants, the lowest optical mode at Γ is 28 cm⁻¹, with 84% of its kinetic energy on Ag and 12% on S; and the lowest mode of the waves that double the cell, at the zone-boundary point q = (0, 0, 1), is 19 cm⁻¹, with 53% of its kinetic energy on Ag and 35% on S (13% on S1 and 11% on S3). Under 40 cm⁻¹ the fit can be off by tens of cm⁻¹, and can hide a weak instability. A mode can be low because its atoms are heavy, so these shares needn't show which atom is held most loosely.", "At 600 K its phonons are strongly damped. Heat then also shifts their frequencies, which is left out, and can change the value by a third or more.", "A separate calculation of its harmonic spectrum, by frozen waves, found no imaginary mode at its own wavevectors.", "The remaining notes are on the crystal's structure and ground state.", "Only estimates put some other structures of this formula higher, so one may still be lower. They rest on stored DFT results in the DFT code's r²SCAN+rVV10, shifted by a fit to the scale of the DFT code's r²SCAN. Only the shift depends on structures that a learned potential relaxed."]}, "run_times": {"this_property": ["Drawing of randomly displaced supercells: 2 s on 4 vCPUs (AMD EPYC).", "r²SCAN single point, 74 runs: from 8 s (60 atoms, 4 k-points) to 60 s (100 atoms, 2×2×2 k-mesh) on 16 vCPUs, summing to 28 min.", "r²SCAN DFPT permittivity and Born charges with their ground state (20 atoms, 32 k-points, further k-points of its own for the field's response): 85 s on 16 vCPUs (Intel Xeon).", "phono3py and FourPhonon, phonon Boltzmann transport with three-phonon scattering and randomly sampled four-phonon processes, after a fit of force constants to given forces (20 atoms, 300 three-phonon q-points): 3.1 min on 16 vCPUs (AMD EPYC).", "Together these used 8.7 vCPU-hours."]}}